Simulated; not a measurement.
{"formula": "GdRhCl6", "space_group": "C2", "property": "magnetic ordering temperature, exchange couplings and magnons", "method": {"name": "r²SCAN+rVV10 fit to collinear orders' energies, with a classical Monte Carlo", "program": "The DFT code and UppASD 6.0.2", "known_error": "Our tests had too few crystals with such spins to give its error."}, "notes": ["These values belong to the calculated collinear order, which may well not be the real one, and another order would have others.", "The couplings are from the energies of collinear orders, with the relaxed crystal held. 16 runs were made, in cells of up to 32 atoms. The k-meshes have 16 to 32 points.", "The remaining notes are on the crystal's structure and ground state.", "The gap of a halide in r²SCAN+rVV10 is typically 25 to 35% too narrow, by our tests.", "r²SCAN+rVV10 can choose the wrong magnetic order, or give one to a crystal that really has none."], "caution": "The crystal's structure or ground state is in some doubt; see the notes after the results.", "values": {"curie_temperature_K": null}, "structure": {"cell": {"a": 6.354, "b": 10.974, "c": 6.21, "beta": 109.92}, "sites": [["Gd", "2a", 0, 0, 0], ["Rh", "2a", 0, 0.3322, 0], ["Cl", "4c", 0.2218, 0.3279, 0.7636], ["Cl", "4c", 0.2238, 0.4837, 0.2427], ["Cl", "4c", 0.2329, 0.1852, 0.246]], "relaxed_in": "r²SCAN+rVV10", "starting_structure": "a calculated one from the Open Quantum Materials Database"}, "ground_state": {"method": "r²SCAN+rVV10", "program": "dft", "energy_above_hull_meV_per_atom": 60, "magnetic_order": "ferromagnetic", "kind_of_order_is_decided_in_this_method": false}, "notes_on_the_results": {"notes": ["They are fitted to E = −Σ J e·e over pairs of unit vectors, so a positive J favours parallel spins. There are 5 couplings, out to 8.1 Å, which take in those of longer bonds. Of the couplings, 1 is too small to tell from none, and taken as none. The fit misses the energies by 0.00 meV per spin, where those energies span 0.03 meV per spin. The spins are Gd 7.0 μB, by the orders' net moments.", "No coupling reaches 0.01 meV, so its spins are as good as free, and there are no values.", "The remaining notes are on the crystal's structure and ground state.", "The magnetic order is undecided, since the lowest states are too close to rank with confidence."]}, "run_times": {"this_property": ["r²SCAN+rVV10 single point, 16 runs (spin-polarised): from 11 s (16 atoms, 30 k-points) to 38 s (32 atoms, 16 k-points) on 16 vCPUs, summing to 4.8 min."]}}